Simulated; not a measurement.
{"formula": "Sr5Sb3F", "space_group": "I4/mcm", "property": "Mössbauer parameters", "of": {"nucleus": "121Sb"}, "method": {"name": "r²SCAN+rVV10", "program": "dft", "known_error": "In our tests its isomer shifts missed 16 measured ones by 0.5 mm/s on average, and its quadrupole couplings missed 83 measured ones of various elements, three of them Sb's, by 10% in the median."}, "notes": ["The parameters are for atoms at rest. Velocities are for the γ ray of 37.13 keV. The coupling is eQVzz, for the ground level's tabulated quadrupole moment Q of −543 mb (Stone, IAEA, INDC(NDS)-0833, 2021). A site's number counts its element's sites in the structure's order.", "The isomer shift is against InSb, from the density at the nucleus by a straight line that is fitted to the measured shifts of 16 sites. In our tests that line put InSb itself at +0.47 mm/s, and not at zero. How well it ranks similar crystals hasn't been tested.", "Spin–orbit coupling is left out, which can move the gradients at and beside Sb. In our tests it moved some heavy elements' by next to nothing, and Bi's in Bi₂Se₃ by over half.", "The remaining notes are on the crystal's structure and ground state.", "Without spin–orbit coupling, a narrow gap in r²SCAN+rVV10 of a compound of Sb, Te, Hg or Tl can be too wide as well as too narrow.", "With spin–orbit coupling a gap in r²SCAN+rVV10 is usually too narrow, so it needn't be nearer the real one than the gap without."], "structure": {"cell": {"a": 8.93, "c": 14.608}, "sites": [["Sr", "4c", 0, 0, 0], ["Sr", "16l", 0.1497, 0.6497, 0.1412], ["Sb", "4a", 0, 0, 0.25], ["Sb", "8h", 0.3454, 0.8454, 0], ["F", "4b", 0, 0.5, 0.25]], "relaxed_in": "r²SCAN+rVV10", "starting_structure": "a guess, made by putting other elements into another crystal's structure, and relaxing or resizing it with learned potentials"}, "values": {"sites": {"Sb1": {"isomer_shift_mm_per_s": 1.2, "quadrupole_coupling_mm_per_s": 3.1, "Vzz_1e21_V_per_m2": -7.08, "asymmetry": 0, "Vzz_axis": "along c (towards a neighbouring Sr)"}, "Sb2": {"isomer_shift_mm_per_s": 1.51, "quadrupole_coupling_mm_per_s": 2.63, "Vzz_1e21_V_per_m2": -5.99, "asymmetry": 0.54, "Vzz_axis": "at right angles to c"}}, "mean_isomer_shift_mm_per_s": 1.41}, "ground_state": {"method": "r²SCAN+rVV10", "program": "dft", "energy_above_hull_meV_per_atom": 0, "magnetic_order": "none"}, "notes_on_the_results": {"notes": ["By Löwdin's projections, Sb1's valence shell holds 1.54 s and 4.05 p electrons, of which the p orbital along the axis of Vzz holds 1.37 electrons, and the two across it 1.34 each on average; Sb2's valence shell holds 1.43 s and 4.01 p electrons, of which the p orbital along the axis of Vzz holds 1.34 electrons, and the two across it 1.34 each on average. These counts move charge from anions to cations, so they compare only between sites with like neighbours, and to about 0.03 electron. In our tests an imbalance of under 0.2 electron followed the gradient poorly. In a few test crystals an s electron was worth about −19 mm/s of shift, and a p electron +1."]}, "run_times": {"this_property": ["r²SCAN+rVV10 single point with electric field gradients (18 atoms, 75 k-points): 38 s on 4 vCPUs (AMD EPYC).", "r²SCAN+rVV10 single point (18 atoms, 75 k-points): 70 s on 4 vCPUs (AMD EPYC).", "Together these used 7.2 vCPU-minutes."]}}